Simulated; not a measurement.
{"formula": "TiFeSi", "space_group": "Amm2", "property": "optical response and colour of a metal", "method": {"name": "r²SCAN", "program": "dft", "known_error": "In our tests on 21 metals, its reflectance near 633 nm missed the measured one by 4 percentage points in the median, but by 19 to 28 in copper, TiN and AuAl₂, and in an earlier test by 38 in VN."}, "notes": ["The spectrum is that of independent particles, without local fields or spin–orbit coupling. The free electrons' damping isn't calculated, but taken as 0.1 eV. The transitions between bands are smeared by 0.1 eV, and their lifetimes, which would smooth peaks and dips, are left out.", "A reflectance is a flat surface's at normal incidence, and the colour is that of its mirror reflection in daylight. They and ε are means over polarisations. The film is free-standing and has that mean ε, and the sunlight is AM1.5G. The sphere is far smaller than the wavelength, and a value for a range is a mean over photon energy.", "These are the figures of the magnetic order that is given, and can change much with that order. The plasma energy and colour can be far off if the moments are false.", "The lowest plasmon is taken as the first energy at which ε₁ rises through zero with an ε₂ under 2, or under 5 if that zero is sharp. The strongest peak of energy loss can lie far higher. Over 8 eV ε₁ often grazes zero, so the plasmon can be many eV wide, and another zero could have counted. Its energy hasn't been tested against measurement.", "The remaining notes are on the crystal's structure and ground state.", "A non-collinear magnetic order, of which none was calculated, may be lower.", "r²SCAN can give a metal moments that are too large, or that the real one lacks, and can choose the wrong order."], "caution": "The crystal's structure or ground state is in some doubt; see the notes after the results.", "values": {"unscreened_plasma_energy_of_free_electrons_eV": 2.29, "least_unscreened_plasma_energy_over_polarisations_eV": 1.7, "polarisation_of_plasmon_and_onset": "along a", "lowest_plasmon_eV": 19.75, "interband_onset_eV": null, "reflectance_percent": {"450 nm": 50, "550 nm": 52, "633 nm": 54, "650 nm": 54}, "permittivity_at_633_nm": {"ε1": 3.4, "ε2": 24}, "interband_ε2": {"0.5 eV": 42, "0.75 eV": 40, "1 eV": 35, "1.25 eV": 28, "1.5 eV": 26, "2 eV": 23, "3 eV": 15, "5 eV": 8.9}, "colour_CIELAB": {"L*": 78, "a*": 0, "b*": 2, "C*": 2}, "sunlight_absorbed_by_an_opaque_piece_percent": 45, "daylight_through_a_10_nm_film_percent": 21, "width_of_hyperbolic_range_eV": 0.0, "absorption_of_a_small_sphere_in_water_um2_per_um3": {"400 to 700 nm": 13, "700 to 1350 nm": 4.4}, "mean_interband_ε2_from_800_to_2500_nm": 34}, "structure": {"cell": {"a": 3.334, "b": 11.167, "c": 6.374}, "sites": [["Ti", "2a", 0, 0, 0], ["Ti", "4d", 0, 0.2038, 0.3875], ["Fe", "2b", 0.5, 0, 0.3347], ["Fe", "4e", 0.5, 0.1276, 0.7146], ["Si", "2a", 0, 0, 0.5903], ["Si", "4e", 0.5, 0.1663, 0.0894]], "relaxed_in": "r²SCAN", "starting_structure": "a measured one from the Crystallography Open Database"}, "ground_state": {"method": "r²SCAN", "program": "dft", "energy_above_hull_meV_per_atom": 0, "magnetic_order": "antiferromagnetic"}, "notes_on_the_results": {"notes": ["The free electrons' plasma energy is 2.29 eV (3.1 along a, 1.7 along b and 1.9 along c). The plasmon is given for light polarised along a, where the crystal conducts best. That polarisation's ε₁ first rises through zero at 0.64 eV, but with an ε₂ of 47 that is too damped to count as a plasmon. The lowest zero that is sharp, or has little loss, is the plasmon at 19.75 eV.", "For light polarised along a, the ε₂ of the transitions between bands is already over 1 at 0.3 eV, the lowest energy that is looked at, so no onset is given. A clear window, in which it stays under 1 just above the plasmon, is looked for only where the plasmon lies under 5 eV.", "At 633 nm, depending on the polarisation, it reflects 50% along a, 57% along b and 55% along c, a contrast of 7 points.", "The absorption of a small sphere of it in water has no strong, clear peak between 0.5 and 5 eV, but rises to 50 μm² per μm³ by 5 eV. The sphere's plasmon needs ε₁ near −3.5 and a small ε₂.", "From 3.86 eV to 5.88 eV, ε₁ is negative for one polarisation and positive for another, and that is the widest of several such stretches. But to count as hyperbolic it has to be larger in size than ε₂ in both, and no such range is 0.05 eV wide. Within that stretch it comes nearest at 5.28 eV, where ε is −1.5 + 9.0i along a, 1.4 + 8.5i along b and 1.2 + 8.9i along c.", "The remaining notes are on the crystal's structure and ground state.", "The crystal's structure is within 0.1 Å of space group P-62m.", "The crystal's relaxation began in space group Ima2 with 18 atoms in the primitive cell, and ended within 0.03 Å of the higher symmetry of space group Amm2.", "Learned potentials relaxed some other structures of this formula and put them higher, and DFT didn't calculate them, so one may still be lower."]}, "run_times": {"this_property": ["r²SCAN single point with independent-particle optics (18 atoms, 396 k-points, 135 empty bands, spin-polarised): 73 min on 16 vCPUs (AMD EPYC)."]}}